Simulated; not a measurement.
{"formula": "FrAgCl4", "space_group": "C2/c", "property": "relaxed structure and formation energy", "method": {"name": "r²SCAN+rVV10", "program": "dft", "known_error": "On compounds with a large volume per atom in our tests, it missed measured formation enthalpies by 0.06 eV per atom and volumes by 1.7% on average."}, "notes": ["The values with spin–orbit coupling rest on a further run, with no atom moved. All the others leave it out.", "The hull is built from a list of measured and predicted phases of these elements, in the same method. Most of those were relaxed by a learned potential and then loosely by DFT, which in a few left the potential's cell as it was.", "A label such as Cl1 counts that element's sites, in the structure's order.", "The formation energy is relative to bcc Fr (a calculated form, as the solid has never been made), fcc Ag and Cl₂ molecules.", "Nearly all the compounds of Fr from which the hull is built are copies of like elements' compounds, so a missing competing phase is likelier than usual.", "Francium has no stable isotope, so this crystal is radioactive.", "The gap of a halide in r²SCAN+rVV10 is typically 25 to 35% too narrow, by our tests."], "caution": "Some of these results are doubtful; see the notes after them.", "structure": {"cell": {"a": 14.492, "b": 6.434, "c": 8.098, "beta": 105.2}, "sites": [["Fr", "4e", 0, 0.1597, 0.25], ["Ag", "4c", 0.25, 0.25, 0], ["Cl", "8f", 0.0913, 0.3478, 0.9111], ["Cl", "8f", 0.207, 0.0454, 0.6281]], "relaxed_in": "r²SCAN+rVV10", "before_relaxation": {"source": "a guess, made by putting other elements into another crystal's structure, with its cell estimated from like compounds, by learned potentials and a fit to DFT's volumes", "space_group": "C2/c", "cell": {"a": 13.157, "b": 6.349, "c": 10.078, "beta": 104}, "sites": [["Fr", "4e", 0, 0.2318, 0.25], ["Ag", "4c", 0.25, 0.25, 0], ["Cl", "8f", 0.0688, 0.2703, 0.9278], ["Cl", "8f", 0.2325, 0.021, 0.6498]]}}, "values": {"formation_energy_eV_per_atom": -1.131, "energy_above_hull_meV_per_atom": 56, "band_gap_eV": 1.22, "gap_is_direct": false, "least_direct_gap_eV": 1.25, "density_g_per_cm3": 4.31, "volume_Å3_per_atom": 30.36, "magnetic_order": "none", "formation_energy_with_spin_orbit_eV_per_atom": -1.132, "band_gap_with_spin_orbit_eV": 1.21, "least_direct_gap_with_spin_orbit_eV": 1.22, "dimensions_of_bonding": 3, "is_polar": false, "nearest_neighbours_Å": {"Ag–Cl": 2.31, "Fr–Cl": 3.55}, "neighbours": {"Fr": "10 Cl at 3.55 to 3.75 Å [2 more Cl at 4.52 Å]", "Ag": "6 Cl (2 at 2.31, 2 at 2.33 and 2 at 3.19 Å) [AgCl₄ square]", "Cl1": "1 Ag at 2.31 Å and 3 Fr (1 at 3.55, 1 at 3.56 and 1 at 3.63 Å)", "Cl2": "2 Ag at 2.33 and 3.19 Å (138° apart) and 2 Fr at 3.64 and 3.75 Å"}, "lowest_mixture_of_other_formulas": [{"formula": "FrAgCl3", "space_group": "I4/mmm", "share_of_atoms": 0.833, "formation_energy_eV_per_atom": -1.383, "structure_is_by_analogy": true}, {"formula": "Cl2", "space_group": "Cmce", "share_of_atoms": 0.167, "formation_energy_eV_per_atom": -0.207, "structure_is_from": "the Materials Project"}], "energy_above_that_mixture_meV_per_atom": 56}, "notes_on_the_results": {"notes": ["DFT reaches this structure both by itself and after a learned potential has taken the relaxation's first steps. No distortion of lower symmetry was looked for, except any that an order of spins or orbitals brings, so the crystal may be unstable against one.", "The crystal's relaxation moved far from the starting structure.", "Through its 6 Cl, Ag shares corners with 4 Ag (Ag–Cl–Ag 138°). That count leaves out Fr.", "Another structure of this formula, one built by analogy with a form of CsAuCl₄, in space group C2/c too, is level with the crystal, and has nearly the same volume.", "No lower state came from starting with parallel or opposed spins.", "The band gap is indirect, from the zone-boundary point k = (0.5, 0.5, −0.5) to a point near k = (0, 0.51, 0). The least direct gap lies at a point near k = (0, 0.59, 0). Here k is in the reciprocal axes of the conventional cell."]}, "run_times": {"relaxation_and_ground_state": ["The learned potential PET-MAD, first guess at the structure, which DFT may not use (12 atoms): 9 s on 4 vCPUs (AMD EPYC).", "r²SCAN+rVV10 single point, 4 runs (12 atoms): from 23 s (3×3×3 k-mesh, light settings) to 2.0 min (30 k-points, spin-polarised) on 4 vCPUs (Intel Xeon), summing to 4.9 min.", "r²SCAN+rVV10 single point, 2 runs (12 atoms): 11 s (120 k-points) and 23 s (3×3×3 k-mesh, spin-polarised, light settings) on 16 vCPUs.", "r²SCAN+rVV10 relaxation, 5 runs (12 atoms): from 21 s (30 k-points, 2 steps) to 2.5 min (18 k-points, 15 steps) on 16 vCPUs, summing to 6.2 min.", "r²SCAN+rVV10 single point with band energies, 2 runs (12 atoms, 30 k-points): 26 s (bands at 66 k-points) and 29 s (bands at 79 k-points) on 16 vCPUs (Intel Xeon).", "r²SCAN+rVV10 single point with band energies (12 atoms, 30 k-points, bands at 15 k-points): 57 s on 4 vCPUs (Intel Xeon).", "r²SCAN+rVV10+SOC single point with band energies (12 atoms, 3×3×3 k-mesh, bands at 14 k-points): 68 s on 16 vCPUs (Intel Xeon).", "Together these used 2.8 vCPU-hours."]}}